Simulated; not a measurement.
{"formula": "Cs2RbCrOF5", "space_group": "Fmm2", "property": "relaxed structure and formation energy", "method": {"name": "r²SCAN+U (U = 1 eV on Cr)", "program": "dft", "known_error": "On oxides and halides with a U in our tests, it missed measured formation enthalpies by 0.03 eV per atom and volumes by 1% on average. Its competing phases and elements may have used any of our builds. Put on one zero, their energies agreed within 0.13 meV per atom in nine of ten, but about one magnetic run in fifty ended in another state."}, "notes": ["A learned potential took the relaxation's first steps, and DFT finished it. No distortion of lower symmetry was looked for, except any that an order of spins or orbitals brings, so the crystal may be unstable against one.", "The hull is built from a list of measured and predicted phases of these elements, in the same method. Most of those were relaxed by a learned potential and then loosely by DFT, which in a few left the potential's cell as it was.", "The energies of the metals with a U, and of O₂, F₂ and Cl₂, each have a shift that is fitted to measured formation enthalpies.", "In our tests on fluorides of Cr and Co, the method favoured the metal's higher valence by about 0.2 eV per metal atom, which bears on the energy above the hull.", "A label such as F1 counts that element's sites, in the structure's order.", "The formation energy is relative to bcc Cs, bcc Rb, Cr's fitted energy, O₂'s fitted energy and F₂'s fitted energy.", "Our list of phases has no other structure of this formula, so none was compared.", "In our tests on five chlorides and bromides, the gap in r²SCAN with a U was up to 1.5 eV too narrow. We have tested no fluoride, whose gap may be several eV too narrow.", "r²SCAN+U can choose the wrong magnetic order, or give one to a crystal that really has none.", "With a U, an order of the d orbitals can distort a crystal far more than it really does."], "caution": "Some of these results are doubtful; see the notes after them.", "values": {"formation_energy_eV_per_atom": -2.841, "energy_above_hull_meV_per_atom": 73, "band_gap_eV": 0.74, "gap_is_direct": false, "least_direct_gap_eV": 0.89, "density_g_per_cm3": 4.47, "volume_Å3_per_atom": 19.1, "magnetic_order": "ferromagnetic", "kind_of_order_is_decided_in_this_method": false, "net_moment_μB_per_formula_unit": 2.0, "dimensions_of_bonding": 3, "is_polar": true, "nearest_neighbours_Å": {"Cr–O": 1.68, "Cr–F": 1.89, "Rb–F": 2.67, "Cs–F": 3.19}, "neighbours": {"Cs": "10 F at 3.19 to 3.34 Å and 2 O at 3.27 Å [distorted CsF₁₀O₂ cuboctahedron]", "Rb": "5 F (2 at 2.67 and 3 at 2.68 Å) and 1 O at 2.77 Å [RbF₅O octahedron]", "Cr": "1 O at 1.68 Å and 5 F (2 at 1.89, 2 at 1.92 and 1 at 2.00 Å) [CrOF₅ octahedron, uneven bonds, angles 84 to 96°]", "O": "1 Cr at 1.68 Å, 1 Rb at 2.77 Å and 4 Cs at 3.27 Å", "F1, F2 and F3": "1 Cr at 1.89 to 2.00 Å, 1 Rb at 2.67 to 2.68 Å and 4 Cs at 3.19 to 3.34 Å"}, "shortest_distances_of_other_pairs_Å": {"Cs–Cr": 3.9, "Cs–Rb": 3.95}, "lowest_mixture_of_other_formulas": [{"formula": "Cs2RbCrF6", "space_group": "Fm-3m", "share_of_atoms": 0.8, "formation_energy_eV_per_atom": -3.13, "structure_is_from": "OQMD"}, {"formula": "Cs2CrO4", "space_group": "Pnma", "share_of_atoms": 0.14, "formation_energy_eV_per_atom": -2.105, "structure_is_from": "the Materials Project"}, {"formula": "RbF", "space_group": "Fm-3m", "share_of_atoms": 0.04, "formation_energy_eV_per_atom": -2.881, "structure_is_from": "the Materials Project"}, {"formula": "O2", "share_of_atoms": 0.02}], "energy_above_that_mixture_meV_per_atom": 73}, "structure": {"cell": {"a": 9.098, "b": 9.202, "c": 9.126}, "sites": [["Cs", "8b", 0.25, 0.25, 0], ["Rb", "4a", 0, 0, 0.249], ["Cr", "4a", 0, 0, 0.7613], ["O", "4a", 0, 0, 0.9454], ["F", "4a", 0, 0, 0.5422], ["F", "8c", 0, 0.2086, 0.7496], ["F", "8d", 0.2062, 0, 0.739]], "relaxed_in": "r²SCAN+U (U = 1 eV on Cr)", "before_relaxation": {"source": "a calculated one from the Alexandria database", "space_group": "I4mm", "cell": {"a": 6.591, "c": 9.281}, "sites": [["Cs", "4b", 0, 0.5, 0], ["Rb", "2a", 0, 0, 0.2482], ["Cr", "2a", 0, 0, 0.7599], ["O", "2a", 0, 0, 0.9455], ["F", "2a", 0, 0, 0.5418], ["F", "8c", 0.2081, 0.2081, 0.7441]]}}, "notes_on_the_results": {"notes": ["Another state ties with parallel spins, which are shown by convention.", "The lowest orders that were compared lie within 1 meV per magnetic atom of each other, so in this method the crystal would order only below about 10 K, if at all, unless other pairs of spins couple more strongly.", "The crystal's structure is within 0.1 Å of space group I4mm.", "The crystal's relaxation began in space group I4mm with 10 atoms in the primitive cell, and didn't keep that symmetry.", "The magnetic order is undecided, since the lowest states are too close to rank with confidence.", "The gap depends on the order: in r²SCAN+U and on the same k-points, another state, with opposed spins and no net moment, has a gap that is 0.05 eV wider.", "Occupations of the d shells' natural orbitals, out of 1 for each spin, with U = 1 eV on Cr: Cr, majority 0.97 × 2, 0.45, 0.39, 0.26 and minority 0.31, 0.23, 0.21, 0.19, 0.10.", "The electrons with a U may settle in several states, and this is the lowest that a search found in this cell. The orbitals with a U have less symmetry than the starting structure, and the atoms were free to follow.", "The band gap is indirect, from the zone-boundary point k = (0, 0, 1) to the zone-boundary point k = (0, 1, 0). Both edges of the gap belong to the majority spin. The least direct gap within one spin lies at the zone-boundary point k = (0, 1, 0). Here k is in the reciprocal axes of the conventional cell."]}, "run_times": {"relaxation_and_ground_state": ["The learned potential PET-OMat, first guess at the structure, which DFT may not use (10 atoms): 7 s on 4 vCPUs (AMD EPYC).", "r²SCAN+U single point (10 atoms, 75 k-points, spin-polarised): 31 s on 4 vCPUs (Intel Xeon).", "r²SCAN+U search for the lowest filling of the orbitals, 3 runs (10 atoms, 16 k-points, spin-polarised, light settings): 13 to 87 s each on 4 vCPUs (Intel Xeon), summing to 2.3 min.", "r²SCAN+U single point, 15 runs: from 12 s to 38 s (both of those: 10 atoms, 75 k-points, spin-polarised) on 4 vCPUs (Intel Xeon), summing to 6.7 min.", "r²SCAN+U single point (20 atoms, 32 k-points, spin-polarised, light settings): 14 s on 16 vCPUs (Intel Xeon).", "r²SCAN+U relaxation, 7 runs: from 12 s (10 atoms, 6×6×6 k-mesh, 2 steps) to 24 s (20 atoms, 108 k-points, spin-polarised, 2 steps) on 16 vCPUs (Intel Xeon), summing to 2.1 min.", "r²SCAN+U single point with band energies, 2 runs (10 atoms, 6×6×6 k-mesh, spin-polarised): 11 s (bands at 12 k-points) and 31 s (bands at 111 k-points) on 16 vCPUs (Intel Xeon).", "Together these used 87 vCPU-minutes."]}}